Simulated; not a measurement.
{"formula": "BaIr2Si2", "space_group": "I4/mmm", "property": "Bader charges", "method": {"name": "r²SCAN, with Bader's analysis of the density", "program": "our DFT code", "known_error": "In our tests on over 100 crystals, our DFT code's and VASP's mean charges of an element differed by 0.01 e in the median, and by about 0.3 e at most, in perchlorates, where our DFT code's match a calculation with all the electrons."}, "notes": ["A Bader charge is not an oxidation state: in a salt it's usually smaller, and in an alloy it also counts how the atoms share the space.", "Our own script averages the atoms' charges, and gives any maximum of the density on a bond between two like atoms of a non-metal or metalloid to those atoms.", "Electrons between the atoms, as in an electride, count as an atom's unless the density has a maximum there.", "The values leave out spin–orbit coupling."], "caution": "The crystal's structure or ground state is in some doubt; see the notes after the results.", "structure": {"cell": {"a": 4.119, "c": 12.096}, "sites": [["Ba", "2a", 0, 0, 0], ["Ir", "4d", 0, 0.5, 0.25], ["Si", "4e", 0, 0, 0.3471]], "relaxed_in": "r²SCAN", "starting_structure": "a calculated one from the Open Quantum Materials Database"}, "values": {"mean_charges_e": {"Ba": 1.3, "Ir": -1.51, "Si": 0.86}, "mean_basin_volumes_Å3": {"Ba": 25.4, "Ir": 23.2, "Si": 15.4}}, "ground_state": {"method": "r²SCAN", "program": "our DFT code", "energy_above_hull_meV_per_atom": 57, "magnetic_order": "none"}, "notes_on_the_results": {"notes": ["The remaining notes are on the crystal's structure and ground state.", "The crystal lies 57 meV per atom above another structure of this formula, one from the Materials Project in space group P2_1/c."]}, "run_times": {"this_property": ["Our DFT code, r²SCAN single point with Bader charges (5 atoms, 864 k-points): 46 s on 4 vCPUs (Intel Xeon)."]}}